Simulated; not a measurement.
{"formula": "HfTiMnRu", "space_group": "F-43m", "property": "plasma frequency and Fermi velocity", "method": {"name": "r²SCAN", "program": "The DFT code and BoltzTraP2 26.3.1", "known_error": "In our tests on 28 metals, its plasma frequencies missed the measured ones by 13% in the median and were mostly too high, most of all in the magnets Fe and FeSn, at 1.7 and 2.6 times the measured."}, "notes": ["BoltzTraP2 interpolated the bands from 286 irreducible k-points. The sums over the Fermi surface are at 300 K, without spin–orbit coupling. The plasma frequency is Drude's, unscreened. All electrons are taken to have one mean free path λ, which isn't calculated. Correlations that make electrons heavier are left out.", "These are the figures of the magnetic order that is given, and can change much with that order.", "The remaining notes are on the crystal's structure and ground state.", "r²SCAN can give a metal moments that are too large, or that the real one lacks, and can choose the wrong order."], "values": {"plasma_frequency_eV": 4.86, "rms_fermi_velocity_1e5_m_per_s": 4.5, "resistivity_times_mean_free_path_1e-16_ohm_m2": 10.6, "spin_polarisation_of_current_percent": -25}, "structure": {"cell": {"a": 6.25}, "sites": [["Hf", "4a", 0, 0, 0], ["Ti", "4b", 0.5, 0.5, 0.5], ["Mn", "4c", 0.25, 0.25, 0.25], ["Ru", "4d", 0.75, 0.75, 0.75]], "relaxed_in": "r²SCAN", "starting_structure": "a calculated one from the Alexandria database"}, "ground_state": {"method": "r²SCAN", "program": "dft", "energy_above_hull_meV_per_atom": 110, "magnetic_order": "ferrimagnetic"}, "notes_on_the_results": {"notes": ["The mean plasma frequency is 2.98 eV for the majority spin and 3.85 eV for the minority spin, which add in squares. In these sums the two spins have 0.09 and 0.60 states per eV and atom, with root-mean-square velocities of 7.76 and 3.81 × 10⁵ m/s. With one relaxation time, the current's spin polarisation is 25%, in favour of the minority spin."]}, "run_times": {"this_property": ["r²SCAN single point with band energies, 3 runs (4 atoms, 15×15×15 k-mesh, spin-polarised): from 40 s (bands at 56 k-points) to 58 s (bands at 120 k-points) on 4 vCPUs (Intel Xeon), summing to 2.4 min.", "r²SCAN single point with band energies, 2 runs (4 atoms, 15×15×15 k-mesh, bands at 320 k-points, spin-polarised): 15 to 23 s each on 16 vCPUs.", "BoltzTraP2, band interpolation and Boltzmann transport, 3 runs (4 atoms): from 17 s (9 bands, 56 irreducible k-points) to 21 s (10 bands, 286 irreducible k-points) on 4 vCPUs (AMD EPYC), summing to 58 s.", "Together these used 24 vCPU-minutes."]}}